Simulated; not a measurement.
{"formula": "Na3CrV3S8", "space_group": "R3m", "property": "electric field gradients and quadrupole couplings", "method": {"name": "r²SCAN", "program": "dft", "known_error": "In our tests on 74 crystals, none a known magnet or with a U, 83 quadrupole couplings lay typically 10% from the measured ones, but small ones can be far off, and in four salts with nearly degenerate d orbitals Fe's Mössbauer splittings were mostly 1.6 to 3 times too large."}, "notes": ["The gradients are for atoms at rest. Vzz is the tensor's principal value of largest size. A coupling is the size of eQVzz/h, for the isotope's tabulated quadrupole moment Q (Stone, IAEA, INDC(NDS)-0833, 2021). A site's number counts its element's sites in the structure's order.", "The gradients are those of the magnetic state, whose order, uneven filling of the orbitals or slight distortion can give a site a gradient or an asymmetry that the structure's symmetry forbids. Where it makes a site's atoms differ, the largest is given. An NQR line leaves out the hyperfine field of that order, which would split it.", "The remaining notes are on the crystal's structure and ground state.", "Without a U, r²SCAN can turn an insulating sulfide or selenide with moments into a metal, as r²SCAN did GaV₄S₈ in our tests, though most such metals had no gap in HSE06 either.", "r²SCAN can give a metal moments that are too large, or that the real one lacks, and can choose the wrong order."], "caution": "Some of these results are doubtful; see the notes after them.", "structure": {"cell": {"a": 6.979, "c": 19.897}, "sites": [["Na", "9b", 0.1595, 0.8405, 0], ["Cr", "3a", 0, 0, 0.1691], ["V", "9b", 0.1541, 0.8459, 0.5003], ["S", "3a", 0, 0, 0.4258], ["S", "3a", 0, 0, 0.896], ["S", "9b", 0.1674, 0.8326, 0.237], ["S", "9b", 0.1671, 0.8329, 0.7698]], "relaxed_in": "r²SCAN", "starting_structure": "a calculated one from the Alexandria database"}, "values": {"sites": {"Na": {"Vzz_1e21_V_per_m2": -0.51, "asymmetry": 0.56, "Vzz_axis": "along c", "isotope": "23Na", "quadrupole_coupling_size_MHz": 1.28, "highest_NQR_line_MHz": 0.671}, "Cr": {"Vzz_1e21_V_per_m2": -0.25, "asymmetry": 0.01, "isotope": "53Cr", "quadrupole_coupling_size_MHz": 0.904, "highest_NQR_line_MHz": 0.452}, "V": {"Vzz_1e21_V_per_m2": 2.81, "asymmetry": 0.5, "isotope": "51V", "quadrupole_coupling_size_MHz": 3.53, "highest_NQR_line_MHz": 0.737}, "S1": {"Vzz_1e21_V_per_m2": -2.0, "asymmetry": 0.0, "isotope": "33S", "quadrupole_coupling_size_MHz": 3.36, "highest_NQR_line_MHz": 1.68}, "S2": {"Vzz_1e21_V_per_m2": -1.85, "asymmetry": 0.0, "isotope": "33S", "quadrupole_coupling_size_MHz": 3.11, "highest_NQR_line_MHz": 1.56}, "S3": {"Vzz_1e21_V_per_m2": -2.13, "asymmetry": 0.62, "isotope": "33S", "quadrupole_coupling_size_MHz": 3.58, "highest_NQR_line_MHz": 1.9}, "S4": {"Vzz_1e21_V_per_m2": -1.97, "asymmetry": 0.8, "isotope": "33S", "quadrupole_coupling_size_MHz": 3.31, "highest_NQR_line_MHz": 1.82}}}, "ground_state": {"method": "r²SCAN", "program": "dft", "energy_above_hull_meV_per_atom": 12, "magnetic_order": "ferromagnetic", "kind_of_order_is_decided_in_this_method": false}, "notes_on_the_results": {"notes": ["At Cr, V, S1, S2, S3 and S4, a coarser mesh of k-points may change the gradient by up to a quarter, or by 0.04 × 10²¹ V/m² where it is small.", "The remaining notes are on the crystal's structure and ground state.", "The crystal's relaxation began in space group R-3m with 15 atoms in the primitive cell, and didn't keep that symmetry.", "The magnetic order is undecided, since an order that lay near or below parallel spins in rougher runs has no final run on this structure."]}, "run_times": {"this_property": ["r²SCAN single point with electric field gradients, 2 runs (30 atoms, spin-polarised): 6.4 min (98 k-points) and 6.5 min (192 k-points) on 16 vCPUs (Intel Xeon)."]}}